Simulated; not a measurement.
{"formula": "VFe4Rh", "space_group": "Cmmm", "property": "relaxed structure and formation energy", "method": {"name": "r²SCAN", "program": "dft", "known_error": "On magnetic metals in our tests, it missed measured formation enthalpies by 0.08 eV per atom and volumes by 2% on average. Its competing phases and elements may have used any of our builds. Put on one zero, their energies agreed within 0.13 meV per atom in nine of ten, but about one magnetic run in fifty ended in another state."}, "notes": ["A learned potential took the relaxation's first steps, and DFT finished it. No distortion of lower symmetry was looked for, except any that an order of spins or orbitals brings, so the crystal may be unstable against one.", "The hull is built from a list of measured and predicted phases of these elements, in the same method. Most of those were relaxed by a learned potential and then loosely by DFT, which in a few left the potential's cell as it was.", "In our tests the cohesive energies of 22 transition metals missed by 0.4 eV per atom on average, and a compound carries its elements' errors in proportion.", "The states at the Fermi level are averaged over about 0.1 eV.", "A label such as Fe1 counts that element's sites, in the structure's order.", "The formation energy is relative to bcc V, ferromagnetic bcc Fe and fcc Rh.", "Our list of phases has no other structure of this formula, so none was compared.", "r²SCAN puts the magnetic metals Cr, Fe and Co too low in energy beside many of their compounds, so one that has been made can seem unstable, most of all where that element is among its competing phases. In our tests, the formation energies of CoSb, Co₂P, Zr₂Co, HfCo₂, FeGe, FeSi and Cr₃Si lay about 0.1 to 0.2 eV per atom above measured ones, but those of Pt's alloys with Cr or Fe (CrPt₃, FePt, FePt₃ and Fe₃Pt) lay about as far below.", "The calculation leaves out spin–orbit coupling, which is strong on Rh, and can change or remove the moments, and with them the order and any gap.", "r²SCAN can give a metal moments that are too large, or that the real one lacks, and can choose the wrong order."], "structure": {"cell": {"a": 4.089, "b": 9.058, "c": 4.083}, "sites": [["V", "2a", 0, 0, 0], ["Fe", "4i", 0, 0.3288, 0], ["Fe", "4j", 0, 0.1719, 0.5], ["Rh", "2c", 0.5, 0, 0.5]], "relaxed_in": "r²SCAN", "before_relaxation": {"source": "a calculated one from the Alexandria database", "space_group": "Cmmm", "cell": {"a": 4.095, "b": 8.935, "c": 4.079}, "sites": [["V", "2a", 0, 0, 0], ["Fe", "4i", 0, 0.3274, 0], ["Fe", "4j", 0, 0.1728, 0.5], ["Rh", "2c", 0.5, 0, 0.5]]}}, "values": {"formation_energy_eV_per_atom": -0.179, "energy_above_hull_meV_per_atom": 0, "cohesive_energy_eV_per_atom": 4.97, "band_gap_eV": 0.0, "states_at_fermi_level_per_eV_per_atom": 0.62, "unenhanced_sommerfeld_coefficient_mJ_per_K2_per_mol_of_atoms": 1.45, "density_g_per_cm3": 8.28, "volume_Å3_per_atom": 12.6, "magnetic_order": "ferrimagnetic", "kind_of_order_is_decided_in_this_method": true, "net_moment_μB_per_formula_unit": 9.55, "dimensions_of_bonding": 3, "is_polar": false, "nearest_neighbours_Å": {"Fe–Fe": 2.49, "Fe–Rh": 2.56, "V–Fe": 2.57}, "neighbours": {"V": "10 Fe (8 at 2.57 and 2 at 2.98 Å) and 4 Rh at 2.89 Å", "Fe1": "8 Fe (4 at 2.49 and 4 at 2.89 Å), 2 Rh at 2.56 Å and 3 V (2 at 2.57 and 1 at 2.98 Å)", "Fe2": "8 Fe (4 at 2.49 and 4 at 2.89 Å), 2 V at 2.57 Å and 3 Rh (2 at 2.57 and 1 at 2.97 Å)", "Rh": "10 Fe (4 at 2.56, 4 at 2.57 and 2 at 2.97 Å) and 4 V at 2.89 Å"}, "lowest_mixture_of_other_formulas": [{"formula": "VFe7", "space_group": "I4/mmm", "share_of_atoms": 0.533, "formation_energy_eV_per_atom": -0.08, "structure_is_from": "our own calculations"}, {"formula": "Fe3Rh", "space_group": "P4/mmm", "share_of_atoms": 0.267, "formation_energy_eV_per_atom": -0.165, "structure_is_from": "Alexandria"}, {"formula": "VRh", "space_group": "Cmmm", "share_of_atoms": 0.2, "formation_energy_eV_per_atom": -0.442, "structure_is_from": "the Materials Project"}], "energy_above_that_mixture_meV_per_atom": -4}, "run_times": {"relaxation_and_ground_state": ["The learned potential PET-OMat, first guess at the structure, which DFT may not use (6 atoms): 12 s on 4 vCPUs (AMD EPYC).", "r²SCAN single point (6 atoms, 144 k-points, spin-polarised): 21 s on 4 vCPUs (AMD EPYC).", "r²SCAN relaxation, 3 runs (spin-polarised): from 11 s (6 atoms, 640 k-points, 6 steps) to 50 s (12 atoms, 288 k-points, 12 steps) on 16 vCPUs (AMD EPYC), summing to 81 s.", "r²SCAN single point, 15 runs (6 atoms): from 9 s (640 k-points, light settings) to 37 s (640 k-points, spin-polarised, light settings) on 4 vCPUs (AMD EPYC), summing to 5.7 min.", "r²SCAN single point, 21 runs (12 atoms, spin-polarised): from 6 s (320 k-points, light settings) to 35 s (378 k-points, light settings) on 16 vCPUs (AMD EPYC), summing to 5.3 min.", "r²SCAN single point with band energies (6 atoms, 1,152 k-points, bands at 456 k-points, spin-polarised): 18 s on 16 vCPUs (AMD EPYC).", "Together these used 2.3 vCPU-hours."]}}